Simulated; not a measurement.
{"formula": "K2Pd3Tl", "space_group": "R-3m", "property": "Bader charges", "method": {"name": "r²SCAN, with Bader's analysis of the density", "program": "our DFT code", "known_error": "In our tests on over 100 crystals, our DFT code's and VASP's mean charges of an element differed by 0.01 e in the median, and by about 0.3 e at most, in perchlorates, where our DFT code's match a calculation with all the electrons."}, "notes": ["A Bader charge is not an oxidation state: in a salt it's usually smaller, and in an alloy it also counts how the atoms share the space.", "Our own script averages the atoms' charges, and gives any maximum of the density on a bond between two like atoms of a non-metal or metalloid to those atoms.", "Electrons between the atoms, as in an electride, count as an atom's unless the density has a maximum there.", "The values leave out spin–orbit coupling."], "values": {"mean_charges_e": {"K": 0.71, "Pd": -0.49, "Tl": 0.04}, "mean_basin_volumes_Å3": {"K": 18.2, "Pd": 23.8, "Tl": 24.5}}, "structure": {"cell": {"a": 5.836, "c": 13.453}, "sites": [["K", "6c", 0, 0, 0.3796], ["Pd", "9d", 0.5, 0, 0.5], ["Tl", "3a", 0, 0, 0]], "relaxed_in": "r²SCAN", "starting_structure": "a calculated one from the Alexandria database"}, "ground_state": {"method": "r²SCAN", "program": "our DFT code", "energy_above_hull_meV_per_atom": 0, "magnetic_order": "none"}, "run_times": {"this_property": ["Our DFT code, r²SCAN single point with Bader charges (6 atoms, 9×9×9 k-mesh): 32 s on 4 vCPUs (Intel Xeon)."]}}